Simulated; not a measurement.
{"material": "HfGe on AlGaAs₂(110)", "family": "metallic compounds on III–V and II–VI semiconductors", "design": {"semiconductor": "AlGaAs2", "face": "(110)", "contact": "HfGe"}, "name": "HfGe on AlGaAs₂(110)", "semiconductor": "AlGaAs2", "semiconductor_face": "(110)", "contact": "HfGe", "contact_structure": "FeB type", "contact_space_group": "Pnma", "spin": "none, so any magnetic order is left out", "terminating_element": null, "segregated_element": null, "method": "Periodic cells of alternating semiconductor and contact, each with two interfaces and its own orientation of the contact, which takes the strain. The learned potential PET-MAD chose each cell's endings and arrangement. Our DFT code then relaxed all but the semiconductor's middle in r²SCAN (PAW, 480 eV). A barrier joins r²SCAN's Fermi level to the bulk's HSE06 band edges through the electrostatic potential in that middle, with spin–orbit coupling in the valence edge. It and the interface energy are means of the cell's two interfaces. The interface energy is against the bulk semiconductor and the strained contact, whose strain energy is the learned potential's, at the chemical potentials given, which are in the middle of any range that is left free, and against the pure element for any added atoms. That with no reservoir has each cell at the potentials that favour it least, of those that the two crystals allow with the difference between the two mixed elements held as given. A relaxation has settled once its forces are under 0.12 eV/Å and the next step promises under 0.03 eV, or once they are under 0.35 eV/Å and two steps have gained under 0.03 eV.", "check_against_measurements": {"summary": "This method failed its comparison with measurements on such contacts. Against 47 published barriers of cleanly laid contacts on III–V crystals, nearly all pure metals and two on an antimony-covered face, it was 0.30 eV off (root mean square), and 0.19 eV too low on average. The difference between two contacts on one crystal was 0.22 eV off, which is worse than the 0.17 eV of predicting none, though the difference between two semiconductors under one metal did beat that. These compounds, the ordered alloys and interface energies are unchecked. So these values are this method's, and aren't known to be a real contact's.", "properties": {}}, "notes": ["arsenic's chemical potential is against its layers as r²SCAN relaxed them, which lie much further apart than in grey arsenic", "every interface is clean and at 0 K; the search lets the outer 3 to 4 Å of each crystal mix, which for a reactive metal can take up most or all of the contact, as that may be only 11 Å thick", "the search is short and can miss the lowest arrangement, and the barriers have no image lowering or band bending", "the k-mesh is shifted to leave out the zone's centre, so states at a band's very edge aren't sampled; a negative barrier means that the Fermi level lies in the band, and its size is rough", "VASP supplied the band edges' small steps from the k-mesh to the true extrema, and the spin–orbit shift", "the two mixed elements' chemical potentials differ as the energies of formation of AlAs and GaAs do, or as nearly as the contact allows", "AlGaAs₂ is an ordered crystal, which stands for the alloy with equal parts", "a parent compound's calculated gap is 0.2 to 0.4 eV too narrow, so this crystal's is probably narrower than the real alloy's"], "caution": "Some of these results are doubtful; see the notes after them.", "electron_barrier_eV": 0.82, "hole_barrier_eV": 0.92, "hse06_band_gap_eV": 1.74, "interface_energy_J_per_m2": 0.32, "interface_energy_with_no_reservoir_J_per_m2": 1.2, "values_are": "means over the cells", "cells_without_a_result": 0, "barrier_standard_error_eV": 0.11, "barrier_standard_error_is": "from these cells' scatter", "chemical_potentials_against_the_elements_eV": {"Al": -0.79, "Ga": -0.45, "As": -0.45, "Hf": -0.69, "Ge": -0.69}, "cells": [{"contact_face": "(100)", "contact_strains_percent": [6.3, 2.7], "area_angstrom2": 45.5, "formula": "Al12As28Ga12Ge12Hf16", "electron_barrier_eV": 0.71, "hole_barrier_eV": 1.03, "interface_energy_J_per_m2": 0.08, "k_mesh": [4, 4, 1], "largest_force_eV_per_angstrom": 0.059, "relaxation_settled": true, "thickest_mixed_layer_angstrom": 0.0, "contact_atoms": 28, "contact_atoms_over_3.6_angstrom_from_the_semiconductors": 16, "structure_from_the_learned_potential": {"lattice_angstrom": [[4.015, 5.667, 0.0], [-4.015, 5.667, 0.0], [-0.002, -4.263, 38.293]], "species": ["Ge", "Ge", "Ge", "Ge", "Hf", "Hf", "Hf", "Hf", "As", "As", "As", "As", "Ga", "Ga", "Al", "Al", "As", "As", "Ga", "As", "Ga", "As", "Al", "Al", "As", "As", "Ga", "As", "Ga", "As", "Al", "Al", "As", "As", "Ga", "As", "Ga", "As", "Al", "Al", "As", "As", "Ga", "As", "Ga", "As", "As", "As", "Al", "Al", "As", "As", "Ga", "Ga", "Al", "Al", "As", "As", "As", "As", "Hf", "Hf", "Hf", "Hf", "Ge", "Ge", "Ge", "Ge", "Hf", "Hf", "Hf", "Hf", "Ge", "Ge", "Ge", "Ge", "Hf", "Hf", "Hf", "Hf"], "cartesian_positions_angstrom": [[-0.005, 3.131, -15.114], [-0.005, 8.797, -15.113], [2.004, 7.029, -14.245], [-2.011, 7.029, -14.245], [-2.011, 4.367, -13.656], [2.002, 4.367, -13.656], [-0.003, 7.124, -12.386], [-0.003, 1.453, -12.385], [-0.004, 9.912, -11.893], [-0.005, 4.245, -11.893], [-2.003, 7.15, -10.22], [2.011, 7.15, -10.221], [0.007, 5.584, -9.88], [0.006, 11.251, -9.88], [2.009, 8.44, -8.098], [-2.006, 8.44, -8.098], [0.002, 9.843, -7.954], [0.002, 4.177, -7.954], [4.015, 5.667, -6.022], [-2.007, 7.089, -6.022], [0.0, 5.667, -6.022], [2.007, 7.089, -6.022], [2.007, 2.833, -4.015], [2.007, 8.5, -4.015], [0.0, 9.911, -4.015], [0.0, 4.245, -4.015], [4.015, 5.667, -2.007], [-2.007, 7.089, -2.007], [0.0, 5.667, -2.007], [2.007, 7.089, -2.007], [-2.007, 8.5, 0.0], [2.007, 8.5, 0.0], [0.0, 9.911, 0.0], [0.0, 4.245, 0.0], [4.015, 5.667, 2.007], [-2.007, 7.089, 2.007], [0.0, 5.667, 2.007], [2.007, 7.089, 2.007], [-2.007, 8.5, 4.015], [2.007, 8.5, 4.015], [0.0, 9.911, 4.015], [0.0, 4.245, 4.015], [4.015, 5.667, 6.022], [-2.007, 7.089, 6.022], [0.0, 5.667, 6.022], [2.007, 7.089, 6.022], [-0.002, 9.923, 8.077], [-0.002, 4.257, 8.077], [2.005, 8.522, 7.986], [-2.01, 8.522, 7.986], [-2.01, 7.061, 9.952], [2.005, 7.061, 9.952], [-0.003, 11.325, 10.133], [-0.003, 5.658, 10.133], [-2.009, 8.486, 11.883], [2.006, 8.487, 11.883], [-0.003, 4.333, 12.249], [-0.004, 10.0, 12.249], [-2.017, 7.171, 13.899], [1.998, 7.172, 13.899], [1.995, 4.413, 14.441], [-2.02, 4.408, 14.443], [-0.006, 1.642, 15.681], [-0.008, 7.309, 15.681], [-0.01, 4.641, 16.28], [-0.012, 10.308, 16.28], [2.0, 8.512, 17.145], [-2.015, 8.512, 17.146], [1.998, 5.773, 17.959], [-2.017, 5.772, 17.959], [-0.008, 2.959, 18.982], [-0.008, 8.626, 18.982], [-0.006, 11.288, 19.839], [-0.006, 5.621, 19.839], [2.0, 7.432, 20.489], [-2.015, 7.432, 20.488], [2.001, 4.424, 21.342], [-2.014, 4.424, 21.342], [-0.006, 1.608, 22.367], [-0.006, 7.274, 22.367]]}, "structure_relaxed_in_r2scan": {"lattice_angstrom": [[4.015, 5.667, 0.0], [-4.015, 5.667, 0.0], [-0.005, -4.22, 38.237]], "species": ["Ge", "Ge", "Ge", "Ge", "Hf", "Hf", "Hf", "Hf", "As", "As", "As", "As", "Ga", "Ga", "Al", "Al", "As", "As", "Ga", "As", "Ga", "As", "Al", "Al", "As", "As", "Ga", "As", "Ga", "As", "Al", "Al", "As", "As", "Ga", "As", "Ga", "As", "Al", "Al", "As", "As", "Ga", "As", "Ga", "As", "As", "As", "Al", "Al", "As", "As", "Ga", "Ga", "Al", "Al", "As", "As", "As", "As", "Hf", "Hf", "Hf", "Hf", "Ge", "Ge", "Ge", "Ge", "Hf", "Hf", "Hf", "Hf", "Ge", "Ge", "Ge", "Ge", "Hf", "Hf", "Hf", "Hf"], "cartesian_positions_angstrom": [[-0.003, 3.119, -15.109], [-0.003, 8.786, -15.109], [2.005, 7.04, -14.242], [-2.01, 7.04, -14.242], [-2.011, 4.367, -13.654], [2.004, 4.367, -13.654], [-0.002, 7.19, -12.374], [-0.002, 1.522, -12.374], [-0.003, 9.922, -11.874], [-0.003, 4.255, -11.874], [-2.009, 7.135, -10.203], [2.006, 7.135, -10.203], [-0.0, 5.604, -9.867], [-0.0, 11.27, -9.866], [2.007, 8.443, -8.108], [-2.008, 8.443, -8.108], [-0.001, 9.848, -7.945], [-0.0, 4.182, -7.945], [4.015, 5.667, -6.022], [-2.007, 7.089, -6.022], [0.0, 5.667, -6.022], [2.007, 7.089, -6.022], [2.007, 2.833, -4.015], [2.007, 8.5, -4.015], [0.0, 9.911, -4.015], [0.0, 4.245, -4.015], [4.015, 5.667, -2.007], [-2.007, 7.089, -2.007], [0.0, 5.667, -2.007], [2.007, 7.089, -2.007], [-2.007, 8.5, 0.0], [2.007, 8.5, 0.0], [0.0, 9.911, 0.0], [0.0, 4.245, 0.0], [4.015, 5.667, 2.007], [-2.007, 7.089, 2.007], [0.0, 5.667, 2.007], [2.007, 7.089, 2.007], [-2.007, 8.5, 4.015], [2.007, 8.5, 4.015], [0.0, 9.911, 4.015], [0.0, 4.245, 4.015], [4.015, 5.667, 6.022], [-2.007, 7.089, 6.022], [0.0, 5.667, 6.022], [2.007, 7.089, 6.022], [-0.002, 9.927, 8.067], [-0.002, 4.26, 8.067], [2.005, 8.516, 8.0], [-2.01, 8.516, 8.0], [-2.012, 7.044, 9.946], [2.003, 7.044, 9.945], [-0.004, 11.307, 10.145], [-0.004, 5.641, 10.145], [-2.013, 8.451, 11.886], [2.001, 8.45, 11.886], [-0.006, 4.293, 12.235], [-0.006, 9.96, 12.235], [-2.016, 7.124, 13.897], [1.999, 7.124, 13.897], [2.0, 4.368, 14.433], [-2.015, 4.368, 14.432], [-0.009, 1.644, 15.684], [-0.008, 7.311, 15.684], [-0.01, 4.645, 16.299], [-0.008, 10.311, 16.299], [1.999, 8.568, 17.143], [-2.016, 8.568, 17.143], [1.998, 5.814, 17.936], [-2.017, 5.814, 17.936], [-0.009, 3.004, 18.98], [-0.009, 8.671, 18.98], [-0.009, 11.33, 19.812], [-0.009, 5.663, 19.812], [1.999, 7.472, 20.476], [-2.016, 7.472, 20.476], [1.999, 4.456, 21.299], [-2.016, 4.456, 21.299], [-0.008, 1.653, 22.35], [-0.008, 7.319, 22.349]]}}, {"contact_face": "(110)", "contact_strains_percent": [6.3, 0.5], "area_angstrom2": 45.5, "formula": "Al10As28Ga12Ge14Hf18", "electron_barrier_eV": 0.92, "hole_barrier_eV": 0.82, "interface_energy_J_per_m2": 0.57, "rough_electron_barriers_at_the_semiconductors_upper_and_lower_faces_from_the_field_in_its_middle_eV": [0.86, 0.98], "k_mesh": [6, 4, 1], "largest_force_eV_per_angstrom": 0.072, "relaxation_settled": true, "thickest_mixed_layer_angstrom": 1.1, "contact_atoms": 32, "contact_atoms_over_3.6_angstrom_from_the_semiconductors": 18, "structure_from_the_learned_potential": {"lattice_angstrom": [[0.0, 5.667, 0.0], [-8.029, 0.0, 0.0], [3.167, 0.901, 38.639]], "species": ["Ge", "Ge", "Hf", "Hf", "As", "Ge", "Hf", "Hf", "As", "As", "As", "As", "Ga", "Ga", "Al", "Al", "As", "As", "Ga", "As", "Ga", "As", "Al", "Al", "As", "As", "Ga", "As", "Ga", "As", "Al", "Al", "As", "As", "Ga", "As", "Ga", "As", "Al", "Al", "As", "As", "Ga", "As", "Ga", "As", "As", "As", "Al", "Al", "Ga", "Ga", "As", "As", "As", "As", "Hf", "Hf", "As", "Ge", "Hf", "Hf", "Ge", "Ge", "Hf", "Hf", "Ge", "Ge", "Hf", "Hf", "Ge", "Ge", "Hf", "Hf", "Ge", "Ge", "Hf", "Hf", "Ge", "Ge", "Hf", "Hf"], "cartesian_positions_angstrom": [[-4.929, 2.685, -15.226], [-1.596, 5.332, -14.954], [-2.292, 2.68, -14.495], [-7.281, 4.309, -13.993], [0.046, 1.585, -13.462], [-4.775, 4.528, -13.036], [-5.333, 1.572, -12.779], [-2.2, 5.589, -12.332], [-3.123, 2.914, -11.902], [-0.117, 4.113, -11.567], [-5.996, 1.559, -10.134], [-1.893, 1.401, -10.061], [-4.072, 5.68, -10.105], [-7.858, 5.72, -9.835], [-5.996, 2.833, -8.039], [-2.033, 2.837, -8.037], [-4.022, 4.257, -8.083], [0.006, 4.209, -7.945], [-4.015, 0.0, -6.022], [-6.022, 1.422, -6.022], [0.0, 0.0, -6.022], [-2.007, 1.422, -6.022], [-6.022, 2.833, -4.015], [-2.007, 2.833, -4.015], [-4.015, 4.245, -4.015], [0.0, 4.245, -4.015], [-4.015, 0.0, -2.007], [-6.022, 1.422, -2.007], [0.0, 0.0, -2.007], [-2.007, 1.422, -2.007], [-6.022, 2.833, 0.0], [-2.007, 2.833, 0.0], [-4.015, 4.245, 0.0], [0.0, 4.245, 0.0], [-4.015, 0.0, 2.007], [-6.022, 1.422, 2.007], [0.0, 0.0, 2.007], [-2.007, 1.422, 2.007], [-6.022, 2.833, 4.015], [-2.007, 2.833, 4.015], [-4.015, 4.245, 4.015], [0.0, 4.245, 4.015], [-4.015, 0.0, 6.022], [-6.022, 1.422, 6.022], [0.0, 0.0, 6.022], [-2.007, 1.422, 6.022], [-4.03, 4.21, 7.975], [-8.02, 4.229, 8.04], [-2.011, 2.867, 7.99], [-6.031, 2.788, 8.096], [-0.024, 5.832, 9.884], [-3.972, 5.733, 9.85], [-2.026, 1.584, 10.041], [-5.953, 1.447, 10.193], [-4.029, 4.346, 11.89], [-0.672, 5.024, 12.199], [-1.56, 2.389, 12.596], [-6.244, 0.25, 12.739], [-7.016, 2.715, 13.235], [-3.633, 0.731, 13.6], [-4.652, 3.417, 14.212], [-1.46, 5.204, 14.747], [-2.217, 2.56, 15.148], [-6.835, 5.184, 15.356], [-7.64, 2.222, 15.827], [-4.525, 0.743, 16.28], [-5.362, 3.415, 16.788], [-1.936, 0.659, 17.128], [-2.741, 3.656, 17.548], [-7.663, 5.105, 18.011], [-0.429, 2.438, 18.425], [-5.045, 5.275, 18.719], [-5.85, 2.246, 19.181], [-2.779, 0.833, 19.682], [-3.574, 3.486, 20.112], [-0.164, 0.651, 20.427], [-0.944, 3.642, 20.817], [-5.885, 5.104, 21.293], [-6.675, 2.442, 21.751], [-3.278, 5.303, 22.068], [-4.069, 2.283, 22.521], [-1.014, 0.88, 23.014]]}, "structure_relaxed_in_r2scan": {"lattice_angstrom": [[0.0, 5.667, 0.0], [-8.029, 0.0, 0.0], [3.256, 0.924, 38.691]], "species": ["Ge", "Ge", "Hf", "Hf", "As", "Ge", "Hf", "Hf", "As", "As", "As", "As", "Ga", "Ga", "Al", "Al", "As", "As", "Ga", "As", "Ga", "As", "Al", "Al", "As", "As", "Ga", "As", "Ga", "As", "Al", "Al", "As", "As", "Ga", "As", "Ga", "As", "Al", "Al", "As", "As", "Ga", "As", "Ga", "As", "As", "As", "Al", "Al", "Ga", "Ga", "As", "As", "As", "As", "Hf", "Hf", "As", "Ge", "Hf", "Hf", "Ge", "Ge", "Hf", "Hf", "Ge", "Ge", "Hf", "Hf", "Ge", "Ge", "Hf", "Hf", "Ge", "Ge", "Hf", "Hf", "Ge", "Ge", "Hf", "Hf"], "cartesian_positions_angstrom": [[-4.956, 2.717, -15.22], [-1.585, 5.356, -14.958], [-2.299, 2.69, -14.49], [-7.299, 4.264, -14.033], [0.043, 1.524, -13.473], [-4.778, 4.524, -13.063], [-5.345, 1.557, -12.804], [-2.199, 5.563, -12.342], [-3.161, 2.918, -11.942], [-0.138, 4.067, -11.564], [-5.983, 1.55, -10.133], [-1.887, 1.428, -10.036], [-4.031, 5.735, -10.042], [-7.863, 5.711, -9.872], [-5.994, 2.833, -8.046], [-2.019, 2.845, -8.029], [-4.013, 4.262, -8.068], [0.015, 4.218, -7.952], [-4.015, 0.0, -6.022], [-6.022, 1.422, -6.022], [0.0, 0.0, -6.022], [-2.007, 1.422, -6.022], [-6.022, 2.833, -4.015], [-2.007, 2.833, -4.015], [-4.015, 4.245, -4.015], [0.0, 4.245, -4.015], [-4.015, 0.0, -2.007], [-6.022, 1.422, -2.007], [0.0, 0.0, -2.007], [-2.007, 1.422, -2.007], [-6.022, 2.833, 0.0], [-2.007, 2.833, 0.0], [-4.015, 4.245, 0.0], [0.0, 4.245, 0.0], [-4.015, 0.0, 2.007], [-6.022, 1.422, 2.007], [0.0, 0.0, 2.007], [-2.007, 1.422, 2.007], [-6.022, 2.833, 4.015], [-2.007, 2.833, 4.015], [-4.015, 4.245, 4.015], [0.0, 4.245, 4.015], [-4.015, 0.0, 6.022], [-6.022, 1.422, 6.022], [0.0, 0.0, 6.022], [-2.007, 1.422, 6.022], [-4.033, 4.22, 7.978], [-8.018, 4.226, 8.03], [-2.016, 2.868, 8.001], [-6.026, 2.784, 8.09], [-0.037, 5.824, 9.872], [-3.995, 5.736, 9.877], [-2.041, 1.569, 10.045], [-5.976, 1.464, 10.178], [-4.043, 4.266, 11.853], [-0.686, 5.001, 12.202], [-1.599, 2.416, 12.609], [-6.285, 0.26, 12.729], [-7.044, 2.712, 13.194], [-3.67, 0.69, 13.582], [-4.696, 3.405, 14.198], [-1.486, 5.192, 14.739], [-2.29, 2.535, 15.154], [-6.852, 5.176, 15.342], [-7.683, 2.246, 15.818], [-4.53, 0.718, 16.261], [-5.404, 3.456, 16.799], [-1.934, 0.652, 17.115], [-2.741, 3.65, 17.565], [-7.641, 5.12, 17.995], [-0.425, 2.433, 18.45], [-5.007, 5.289, 18.728], [-5.833, 2.273, 19.201], [-2.741, 0.854, 19.686], [-3.567, 3.524, 20.145], [-0.114, 0.641, 20.416], [-0.911, 3.652, 20.852], [-5.847, 5.097, 21.332], [-6.648, 2.423, 21.789], [-3.223, 5.298, 22.072], [-4.012, 2.335, 22.566], [-0.934, 0.891, 23.004]]}}], "notes_on_the_results": {"notes": ["in cells 1 and 2 the two interfaces together are rich in the semiconductor's anions, as the search could choose among a face's endings and add atoms; a real contact with fewer to draw on could have another barrier", "the search could add or remove atoms at the chemical potentials given, as if from a reservoir, and the interface energy includes what that gained; had the two crystals been their only source, with pure elements left over or the alloy's proportions shifted, the same cells would give 1.20 J/m², or less if those elements reacted in turn"]}, "run_times": ["structure search with the learned potential PET-MAD, 3 runs (80 to 135 atoms): 416 to 763 s each on 16 vCPUs (AMD EPYC).", "r²SCAN relaxation in our DFT code, 2 runs (80 to 82 atoms): 49 to 75 s each on 16 vCPUs (AMD EPYC).", "r²SCAN single point in our DFT code (80 atoms): 167 s on 16 vCPUs (AMD EPYC).", "r²SCAN single point in our DFT code (82 atoms): 112 s on 16 vCPUs (AMD EPYC)."]}